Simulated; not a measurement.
{"formula": "KEuP4O12", "space_group": "P2_1", "property": "band gap and magnetic moments under pressure", "method": {"name": "r²SCAN, from cells of slightly less and more volume with the shape and atoms relaxed, at 0 K", "program": "dft", "known_error": "In our tests of r²SCAN on nine mostly stiff crystals without moments, the gap's dE/d ln V was on average 1.0 eV from the measured one and its dE/dP 7 meV per GPa, though a soft crystal's error per GPa can be many times that, and those tests say nothing of a magnet's slopes."}, "notes": ["The remaining notes are on the crystal's structure and ground state.", "r²SCAN puts Eu's filled 4f levels too high, which narrows the gap of a compound of divalent Eu or closes it, and its volume can be 5% too small. It also binds trivalent Eu too weakly, by about 0.6 eV for each Eu atom beyond its usual error, in our test against measurement.", "Beside the open 4f shell of trivalent Ce, Eu or Yb, the gap in r²SCAN usually opens at the 4f levels, and was 4 to 8 times too narrow in our tests on five oxides.", "r²SCAN can choose the wrong magnetic order, or give one to a crystal that really has none."], "caution": "Some of these results are doubtful; see the notes after them.", "structure": {"cell": {"a": 7.264, "b": 8.415, "c": 7.948, "beta": 91.8}, "sites": [["K", "2a", 0.231, 0.0087, 0.2799], ["Eu", "2a", 0.2645, 0.6928, 0.7556], ["P", "2a", 0.0646, 0.0701, 0.9031], ["P", "2a", 0.1185, 0.441, 0.3988], ["P", "2a", 0.3999, 0.2737, 0.8991], ["P", "2a", 0.5003, 0.0437, 0.6202], ["O", "2a", 0.0313, 0.2867, 0.3525], ["O", "2a", 0.0401, 0.5787, 0.2768], ["O", "2a", 0.0699, 0.6, 0.9626], ["O", "2a", 0.1104, 0.4985, 0.5753], ["O", "2a", 0.1821, 0.9268, 0.9274], ["O", "2a", 0.1876, 0.226, 0.8813], ["O", "2a", 0.3312, 0.9433, 0.613], ["O", "2a", 0.3275, 0.4302, 0.3441], ["O", "2a", 0.4168, 0.434, 0.8232], ["O", "2a", 0.4678, 0.2453, 0.0755], ["O", "2a", 0.468, 0.6457, 0.5297], ["O", "2a", 0.491, 0.6479, 0.2127]], "relaxed_in": "r²SCAN", "starting_structure": "a calculated one from the Materials Project"}, "values": {"gap_slope_with_pressure_meV_per_GPa": 78.1, "gap_slope_with_log_volume_eV": -3.83, "least_direct_gap_slope_with_log_volume_eV": null, "log_moment_slope_with_log_volume": 0.11, "hydrostatic_bulk_modulus_GPa": 49.0}, "ground_state": {"method": "r²SCAN", "program": "dft", "energy_above_hull_meV_per_atom": 0, "band_gap_eV": 0.66, "magnetic_order": "ferromagnetic", "kind_of_order_is_decided_in_this_method": false}, "notes_on_the_results": {"notes": ["With 2% less and more volume (steps of 0.02 in ln V), and the shape and atoms relaxed, in the same magnetic order, the pressure changes by +1.02 and −0.94 GPa, which is a bulk modulus of 49.0 GPa. Each 1% of volume changes a by 0.37%, b by 0.42% and c by 0.21%, and the angles too.", "The r²SCAN gap changes by +74 meV when squeezed and by −79 meV when stretched, so dE/d ln V is −3.83 eV and dE/dP is 78.1 meV per GPa.", "The least direct gap changes by +64 meV when squeezed and by −72 meV when stretched. Those make no single slope. The squeezed side alone gives a dE/d ln V of −3.18 eV and the stretched side −3.62, and neither counts as a result.", "The integral of the spin density's size, which is 0.35 μB per atom, changes by −0.20% when squeezed and by +0.23% when stretched, so d ln m/d ln V is 0.11. The net moment doesn't change.", "The remaining notes are on the crystal's structure and ground state.", "Its Eu has a moment of about 6 μB, which marks it as trivalent, or nearly so. The real trivalent ion has no moment in its ground state, since its orbital moment, which is left out here, cancels its spin. r²SCAN also puts its one empty majority-spin 4f level at or just above the Fermi level, which closes any real gap or makes it far too narrow.", "The magnetic order is undecided, since the lowest states are too close to rank with confidence."]}, "run_times": {"this_property": ["r²SCAN relaxation in a fixed cell, 7 runs (36 atoms, 90 k-points, spin-polarised): from 2.4 min (4 steps) to 8.3 min (7 steps) on 16 vCPUs (Intel Xeon), summing to 37 min.", "r²SCAN single point with band energies, 3 runs (36 atoms, 90 k-points, spin-polarised): from 92 s (bands at 37 k-points) to 1.9 min (bands at 38 k-points) on 16 vCPUs (Intel Xeon), summing to 5.3 min.", "Together these used 11 vCPU-hours."]}}